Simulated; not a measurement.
{"title": "H₂O breaking the Si–Ge back bond of (*Ge)₂(*GeH)Si(OH), with a second H₂O as the proton's relay, on Si₀.₅Ge₀.₅(100)-(2×1), with one H on each dimer atom, at site 4", "sort": "cleavage of a back bond", "process": "chemical etching, by neutral molecules or atoms in a vacuum, with no ions, light or solvent", "equation": "(*Ge)₂(*GeH)Si(OH) + H₂O(g) + H₂O(g) → (*Ge)(*GeH)Si(OH)₂ + *GeH + H₂O(g)", "notation": "A star marks an atom that is bound to the rest of the solid, a dot a dangling bond, and (g) one molecule or atom in the gas.", "surface": "Si₀.₅Ge₀.₅(100)-(2×1), with one H on each dimer atom. On the reacting Si atom, OH took the place of H.", "molecules": ["H₂O, water"], "series": [{"series": "A molecule breaks one of a surface atom's bonds (the etchant: H₂O; the surface: Si₀.₅Ge₀.₅(100)-(2×1), with one H on each dimer atom; the site: 4; the bond: to *Ge (a back bond); the atom's end groups: (OH); the atom's bonds to the solid: 3)", "what_changes": "the proton's relay", "here": "H₂O"}, {"series": "A molecule breaks one of a surface atom's bonds (the etchant: H₂O; the proton's relay: H₂O; the surface: Si₀.₅Ge₀.₅(100)-(2×1), with one H on each dimer atom; the site: 4; the atom's end groups: (OH); the atom's bonds to the solid: 3; the kind of bond: one to the solid)", "what_changes": "the bond", "here": "to *Ge (a back bond)"}, {"series": "A molecule breaks one of a surface atom's bonds (the etchant: H₂O; the proton's relay: H₂O; the atom's end groups: (OH); the atom's bonds to the solid: 3; the kind of bond: one to the solid)", "what_changes": "the surface and its site, and where an atom has unlike bonds the one that breaks", "here": "Si₀.₅Ge₀.₅(100)-(2×1), with one H on each dimer atom; site 4; (*Ge)₂(*GeH)Si(OH); bond to *Ge (a back bond)"}, {"series": "A molecule breaks one of a surface atom's bonds (the etchant: H₂O; the proton's relay: H₂O; the surface: Si₀.₅Ge₀.₅(100)-(2×1), with one H on each dimer atom; the site: 4; the atom's end groups at first: (OH); the kind of bond: one to the solid; the earlier steps' gas: H₂O)", "what_changes": "the number of earlier steps on that atom, and where an atom has unlike bonds the one that breaks", "here": "0, (*Ge)₂(*GeH)Si(OH), bond to *Ge (a back bond)"}], "method": {"slab": "The slab was cut from the bulk crystal, with 7 atomic layers and an H-capped back. The lowest 2 layers and their H are held. For this record DFT relaxed all but the 32 held atoms of the slab's 81 (Ge₂₈Si₂₈H₂₄O), in a periodic cell of 11.07 by 11.07 Å at 90° (1.22 nm²) that is 27.5 Å high. The cell's sides and the held atoms' places were set beforehand, with our DFT code, another plane-wave PAW code.", "dft": "Plane-wave PAW DFT in VASP 6.6.1, with a cutoff of 500 eV, a 2×2 mesh of k-points shifted from Γ by 0.5 and 0.5 of a step, Gaussian smearing of 0.01 eV and a dipole correction. Each gas is one molecule in a box, at the same cutoff. The PAW datasets are VASP's Ge_GW, Ge_d, H_GW, O_GW_new and Si, whose projectors are applied in real space on slabs. Of an element's two, the one with the d shell as valence is for its atoms in the bonds that the search named, those that leave, those bound to N, O or F before the step, and a gas's. Structures were converged on r²SCAN+rVV10's own forces, to 0.03 eV/Å unless a doubt says otherwise, by our optimiser, in which a learned potential only chooses the next point. Each energy is then a single point from a fresh start, with its total moment held at a whole number. Where a closed shell on a slab had orbitals that polarise easily, or a narrow gap, a start with opposed moments was tried too, and a triplet if that won, if the gap was narrow or, in r²SCAN+rVV10, if one atom had filled and empty levels close together. A molecule with a small gap was tried at other total moments. Other methods began from r²SCAN+rVV10's moments, and on a slab kept an open shell's total. The lowest state is given, and that search can miss a lower one. The values in HSE06-D3(BJ), rev-vdW-DF2 and RPBE are such single points on r²SCAN+rVV10's structures, and not those methods' own minima or saddles. RPBE has no dispersion term, so can put a state that dispersion binds, as it does a large adsorbed molecule, far too high. Short launches in RPBE start each run, seed its spins, and print the charges of r²SCAN+rVV10's orbitals, which they then hold still. Their energies and forces, of which VASP can warn, aren't used. HSE06's exact exchange is on VASP's coarser grid (PRECFOCK = Fast), which by an estimate puts about 1% of such cases off by 0.02 to 0.05 eV, or over 10% of a small value.", "search": "Paths were searched with the potential PET-MAD (PET-MAD-S 1.6, learned from r²SCAN without spin), with D3(BJ) added. From 2 choices of reacting atoms it relaxed 179 poses with the bonds half made, tried to climb from 26 of them to saddles, and drove the bonds from 16 other starts, and found 24 paths, repeats included. 6 of the lowest paths were then tried in DFT. The record gives one that runs downhill from the gas if there is one, and otherwise the lowest, preferring those without side reactions. Each saddle has a negative curvature in DFT, and was followed down on both sides. A lower path, or another reaction altogether, may exist. Any barrier between the gas and the path's start wasn't searched for in DFT. Beside those counts, a second search from 40 new starts, with another learned potential, offered DFT two further paths. The path that is given came from it. The lowest product was also sought by a second search, from new starts. Adsorbed forms were then sought again, by 236 relaxations on PET-MAD, this time also keeping those in which a proton passes to a base. DFT relaxed none of the new forms.", "clusters": "A value “on a cluster” is the slab's in HSE06-D3(BJ), plus the named method's less HSE06-D3(BJ)'s on H20Ge4O3Si5, which is cut from each structure around the reacting atoms, with H on its 12 cut bonds. A gas is its own cluster. Those runs are PySCF's, all-electron and scalar-relativistic (X2C), with density fitting and no counterpoise correction. The functionals are in x2c-TZVPPall with added diffuse functions, and the VV10 and rVV10 terms are evaluated on densities that were converged without them. Whatever the cluster leaves out, such as most of a molecule's binding by dispersion, stays the hybrid's. As a test of the cut, the change from r²SCAN+rVV10 to HSE06-D3(BJ) in the barrier differs by 0.01 eV between cluster and slab, or 1% of that value. In six steps of deposition, ωB97M-V's values on a cluster lay a mean 0.07 eV (6%) from its values on the whole slab in our DFT code, mostly binding more, and 0.19 eV (25%) for one adsorption.", "zero_point_terms": "They are harmonic, from the vibrations of 17 atoms at and around the reacting bonds, with all the others held. DFT's are from central differences of 0.03 Å, which soften the turning of an X–H, so that a free H₂'s or HF's reads up to about 200i cm⁻¹. "}, "known_errors": ["Where 17 saddles from the same search were set against experiments, mostly for small molecules on silicon and metals, r²SCAN+rVV10's energy from the gas was off by 0.38 eV on average (70% of their mean size), and too low in 16. Against seven measured activation energies of eliminations from silanes, halodisilanes and germanes in the gas, r²SCAN+rVV10 with zero-point terms was off by 0.18 eV on average (8%), and missed our mark on the changes between like reactions (0.28 eV off, or about 100% of their mean size). On those molecules ωB97M-V (7%) and CCSD(T) (5%) met our marks. The highest step of one atom's removal didn't predict the measured activation energies of eight whole etches of Si and SiO₂, and missed our mark. Three of those, all by halogens or their atoms, had a stage for which no path to a stable product was found, and the other five were off by 0.8 eV on average (about 80%). These checks, and any counts of repeated searches, are from calculations in our DFT code, another code. The quickest 26 of 28 steps that were searched afresh in both codes had the same sort of outcome, though in one a search found only a part of the path. Their r²SCAN+rVV10 barriers and other energies differed by a mean 0.018 eV (under 2%), and by at most 0.05 eV but for two reaction energies (0.13 and 0.28 eV), whose searches probably found different products. The other 2 weren't compared.", "In a random 44 steps with a whole barrier, a harder search from another seed moved that by a mean 0.04 eV (3%), and lowered no highest saddle by over 0.05 eV, but in two it found only a barrier 0.3 or 0.5 eV (5 or 48%) higher. Of eight with a partial or stray path, it lowered one by 1.05 eV (75% of those barriers' mean). Of 11 with no barrier, it gave a saddle in one. ", "Energies are electronic ones, extrapolated to no smearing, with no zero-point, thermal or entropy terms and no spin–orbit coupling. They hold for this slab and coverage, and the slab's size wasn't varied for this case.", "A lower adsorbed form may still lie nearby. "], "doubts": ["The alloy is one random arrangement, with each layer half Ge and every dimer Si–Ge, whereas Ge gathers at a real face."], "reacting_bonds": {"mechanism_searched": "The reacting Si atom gains OH, and the Ge atom from which it parts gains H. The proton goes by way of a second H₂O, which takes it and gives up one of its own.", "site_and_mechanism": "by a relay", "bonds_to_form": ["Si53–O82", "O85–H83", "Ge45–H86"], "bonds_to_break": ["O82–H83", "O85–H86", "Si53–Ge45"]}, "outcome": "One saddle was found on the path.", "values": [{"quantity": "barrier", "definition": "The energy of the saddle less that of the adsorbed complex. The path itself starts 0.31 eV above the latter, and no barrier between those two was calculated.", "eV": {"r²SCAN+rVV10": 1.4, "HSE06-D3(BJ)": 1.57, "rev-vdW-DF2": 1.34, "RPBE": 1.69, "ωB97M-V on a cluster": 1.6}, "agreement": "The slab's 3 methods with dispersion span 0.23 eV, or 16% of r²SCAN+rVV10's value.", "zero_point_term_to_add_eV": {"r²SCAN+rVV10": -0.14}}, {"quantity": "saddle's energy from the gas", "definition": "The energy of the saddle less that of the reactants apart. It's negative where the saddle lies below the gas's level.", "eV": {"r²SCAN+rVV10": 0.39, "HSE06-D3(BJ)": 0.66, "rev-vdW-DF2": 0.43, "RPBE": 1.39, "ωB97M-V on a cluster": 0.71}, "agreement": "The slab's 3 methods with dispersion agree on the sign, and span 0.27 eV, or 69% of r²SCAN+rVV10's value. RPBE, without dispersion, has the same sign as r²SCAN+rVV10.", "zero_point_term_to_add_eV": {"r²SCAN+rVV10": 0.06}}, {"quantity": "reverse barrier", "definition": "The energy of the saddle less that of the path's end.", "eV": {"r²SCAN+rVV10": 1.19, "HSE06-D3(BJ)": 1.24, "rev-vdW-DF2": 1.08, "RPBE": 1.19, "ωB97M-V on a cluster": 1.45}, "agreement": "The slab's 3 methods with dispersion span 0.16 eV, or 13% of r²SCAN+rVV10's value.", "zero_point_term_to_add_eV": {"r²SCAN+rVV10": -0.05}}, {"quantity": "adsorption energy", "definition": "The energy of the adsorbed complex less that of the reactants apart. It's negative where the gas binds, before it reacts. Only places near the reacting sites were searched.", "eV": {"r²SCAN+rVV10": -1.01, "HSE06-D3(BJ)": -0.92, "rev-vdW-DF2": -0.91, "RPBE": -0.3, "ωB97M-V on a cluster": -0.89}, "agreement": "The slab's 3 methods with dispersion agree on the sign, and span 0.10 eV, or 10% of r²SCAN+rVV10's value. RPBE, without dispersion, has the same sign as r²SCAN+rVV10.", "zero_point_term_to_add_eV": {"r²SCAN+rVV10": 0.2}}, {"quantity": "reaction energy", "definition": "The energy of the products apart less that of the reactants apart. It's negative where the step releases energy. The surface after was relaxed from this path's end, and may not be in its lowest form.", "eV": {"r²SCAN+rVV10": -0.38, "HSE06-D3(BJ)": -0.2, "rev-vdW-DF2": -0.28, "RPBE": 0.14, "ωB97M-V on a cluster": -0.35}, "agreement": "The slab's 3 methods with dispersion agree on the sign, and span 0.18 eV, or 47% of r²SCAN+rVV10's value. RPBE, without dispersion, has the opposite sign to r²SCAN+rVV10.", "zero_point_term_to_add_eV": {"r²SCAN+rVV10": 0.01}}, {"quantity": "reaction energy to the lowest product found", "definition": "The same equation's energy, to the lowest product of a separate search over sites and conformers, which a learned potential proposed and DFT relaxed. No path to that product was calculated. This case's series take this value. Its route or site: by a relay. In it Ge45 is bonded to H86, Si37, Si40 and Ge52; Si53 is bonded to O82, O80, Ge50 and Ge46; O82 is bonded to H84 and Si53; H86 is bonded to Ge45.", "eV": {"r²SCAN+rVV10": -0.44, "HSE06-D3(BJ)": -0.25, "rev-vdW-DF2": -0.34, "RPBE": 0.1}, "agreement": "The slab's 3 methods with dispersion agree on the sign, and span 0.19 eV, or 43% of r²SCAN+rVV10's value. RPBE, without dispersion, has the opposite sign to r²SCAN+rVV10."}, {"quantity": "reaction energy before anything leaves", "definition": "The energy of the path's end less that of the reactants apart.", "eV": {"r²SCAN+rVV10": -0.81, "HSE06-D3(BJ)": -0.58, "rev-vdW-DF2": -0.66, "RPBE": 0.2, "ωB97M-V on a cluster": -0.74}, "agreement": "The slab's 3 methods with dispersion agree on the sign, and span 0.23 eV, or 28% of r²SCAN+rVV10's value. RPBE, without dispersion, has the opposite sign to r²SCAN+rVV10.", "zero_point_term_to_add_eV": {"r²SCAN+rVV10": 0.11}}, {"quantity": "desorption energy of what leaves", "definition": "The energy of the products apart less that of the path's end. It includes the surface's relaxation afterwards, and no barrier to it was searched for.", "eV": {"r²SCAN+rVV10": 0.43, "HSE06-D3(BJ)": 0.38, "rev-vdW-DF2": 0.37, "RPBE": -0.05, "ωB97M-V on a cluster": 0.39}, "agreement": "The slab's 3 methods with dispersion agree on the sign, and span 0.06 eV, or 14% of r²SCAN+rVV10's value. RPBE, without dispersion, has the opposite sign to r²SCAN+rVV10.", "zero_point_term_to_add_eV": {"r²SCAN+rVV10": -0.09}}], "rate_constants": {"about": "log₁₀ of rates in s⁻¹ over one saddle at one site, by harmonic transition-state theory. Each takes its method's energies, and r²SCAN+rVV10's quantum vibrations of the atoms that the zero-point terms cover, with those under 50 cm⁻¹ raised to that. The spread is that of the methods with dispersion. It isn't the whole error, since tunnelling, other paths, anharmonic motion and the other atoms' entropy are left out. None is given where a barrier is too low for the theory, or from a molecule that the method binds by under 3kT. They haven't been checked against measurements, and aren't rates of growth or etching.", "tables": [{"of": "From the adsorbed complex over the saddle. The molecule can desorb instead, so this doesn't rank gases by how readily they react.", "rates": [{"celsius": 25, "log10_per_second": {"r²SCAN+rVV10": -9.9, "HSE06-D3(BJ)": -12.9, "rev-vdW-DF2": -9.0, "RPBE": -14.9, "ωB97M-V on a cluster": -13.3}, "spread_in_decades": 4.3}, {"celsius": 250, "log10_per_second": {"r²SCAN+rVV10": -1.0, "HSE06-D3(BJ)": -2.7, "rev-vdW-DF2": -0.5, "RPBE": null, "ωB97M-V on a cluster": -2.9}, "spread_in_decades": 2.4}, {"celsius": 600, "log10_per_second": {"r²SCAN+rVV10": 3.7, "HSE06-D3(BJ)": 2.7, "rev-vdW-DF2": 4.1, "RPBE": null, "ωB97M-V on a cluster": 2.6}, "spread_in_decades": 1.5}]}, {"of": "Backwards from the path's end over the saddle. The molecule can desorb instead, so this doesn't rank gases by how readily they react.", "rates": [{"celsius": 25, "log10_per_second": {"r²SCAN+rVV10": -7.1, "HSE06-D3(BJ)": -7.9, "rev-vdW-DF2": -5.3, "RPBE": null, "ωB97M-V on a cluster": -11.4}, "spread_in_decades": 6.1}, {"celsius": 250, "log10_per_second": {"r²SCAN+rVV10": 1.1, "HSE06-D3(BJ)": 0.7, "rev-vdW-DF2": 2.2, "RPBE": null, "ωB97M-V on a cluster": -1.3}, "spread_in_decades": 3.5}, {"celsius": 600, "log10_per_second": {"r²SCAN+rVV10": 5.5, "HSE06-D3(BJ)": 5.2, "rev-vdW-DF2": 6.1, "RPBE": null, "ωB97M-V on a cluster": 4.0}, "spread_in_decades": 2.1}]}]}, "states": {"about": "All of these are r²SCAN+rVV10's, unless a key names another method. An atom's number is its place in the cell, and a bonded neighbour is any atom within about 1.3 times the sum of the covalent radii, which at a saddle can be a mere contact. Energies count from the surface before the step, with any arriving gas far away. An imaginary wavenumber is from DFT's curvature along a direction that the optimiser's model gave, so its size is roughly a lower limit. Stiff vibrations are the harmonic ones above 1300 cm⁻¹, of the atoms around the reacting bonds alone. A slab's gap and edges are those of the whole thin slab at its k-points, surface states and underside included, so they aren't the material's own. Those points omit Γ, so they can overstate even the slab's gap, and serve only to compare states. Where a molecule has no bound empty level, its LUMO is a state of its box. The dipole is the whole cell's, and is positive where its positive end is on top. Bader's charges are left out where their basins were doubtful, and on a slab with covalent bonds between like atoms, where their signs can mislead. Hirshfeld's are on another scale, and are usually several times smaller. ", "in_order": [{"state": "the surface before the step", "is": "a minimum", "lengths_Å": {"Si53–Ge45": 2.39}, "stiff_vibrations_per_cm": [2073, 2087, 3811], "bonded_neighbours_Å": {"Ge45": "Si53 2.39, Si37 2.40, Si40 2.44, Ge52 2.45", "Si53": "O80 1.66, Ge45 2.39, Ge46 2.39, Ge50 2.46"}, "hirshfeld_charges_e": {"Ge45": -0.01, "Si53": 0.18}, "gap_eV": {"r²SCAN+rVV10": 1.64, "HSE06-D3(BJ)": 2.03}, "band_edges_from_the_vacuum_eV": {"r²SCAN+rVV10": {"highest_filled": -4.91, "lowest_empty": -3.27}, "HSE06-D3(BJ)": {"highest_filled": -5.14, "lowest_empty": -3.1}}, "dipole_e_Å": 0.1}, {"state": "the first arriving gas", "is": "a molecule of H₂O", "lengths_Å": {"O82–H83": 0.96}, "stiff_vibrations_per_cm": [1629, 3778, 3882], "bonded_neighbours_Å": {"O82": "H83 0.96, H84 0.96", "H83": "O82 0.96"}, "hirshfeld_charges_e": {"O82": -0.31, "H83": 0.15}, "homo_lumo_gap_eV": {"r²SCAN+rVV10": 7.19, "HSE06-D3(BJ)": 7.95}}, {"state": "the second arriving gas", "is": "a molecule of H₂O", "lengths_Å": {"O85–H86": 0.96}, "stiff_vibrations_per_cm": [1629, 3778, 3882], "bonded_neighbours_Å": {"O85": "H86 0.96, H87 0.96", "H86": "O85 0.96"}, "hirshfeld_charges_e": {"O85": -0.31, "H86": 0.15}, "homo_lumo_gap_eV": {"r²SCAN+rVV10": 7.19, "HSE06-D3(BJ)": 7.95}}, {"state": "the adsorbed complex", "is": "a minimum off the path, the lowest that was found with the gas whole, which may lie at another site", "energy_eV": -1.01, "lengths_Å": {"O85–H83": 1.89, "O82–H83": 0.98, "O85–H86": 0.96, "O82–H81": 1.72, "H87–O80": 2.01}, "bonded_neighbours_Å": {"O80": "H81 0.99, Si53 1.65", "H81": "O80 0.99", "O82": "H84 0.96, H83 0.98", "H83": "O82 0.98", "O85": "H86 0.96, H87 0.97", "H86": "O85 0.96", "H87": "O85 0.97"}, "hirshfeld_charges_e": {"O80": -0.29, "H81": 0.11, "O82": -0.25, "H83": 0.12, "O85": -0.25, "H86": 0.15, "H87": 0.12}, "gap_eV": {"r²SCAN+rVV10": 1.64, "HSE06-D3(BJ)": 2.03}, "dipole_e_Å": -0.01}, {"state": "the path's start", "is": "a minimum", "energy_eV": -0.7, "lengths_Å": {"Si53–O82": 3.41, "O85–H83": 1.82, "Ge45–H86": 4.55, "O82–H83": 0.98, "O85–H86": 0.96, "Si53–Ge45": 2.4}}, {"state": "the saddle", "is": "a saddle", "energy_eV": 0.39, "lengths_Å": {"Si53–O82": 1.7, "O85–H83": 1.02, "Ge45–H86": 1.83, "O82–H83": 1.52, "O85–H86": 1.2, "Si53–Ge45": 3.5}, "angles_deg": {"H83–O82–Si53": 124, "Ge45–Si53–O82": 77, "O82–H83–O85": 154, "H86–O85–H83": 93, "O85–H86–Ge45": 159, "Si53–Ge45–H86": 63}, "imaginary_wavenumber_per_cm": 701, "stiff_vibrations_per_cm": [1468, 1557, 2056, 2060, 2857, 3501, 3749, 3764], "bonded_neighbours_Å": {"Ge45": "H86 1.83, Si37 2.40, Si40 2.43, Ge52 2.46", "Si53": "O80 1.67, O82 1.70, Ge50 2.41, Ge46 2.47", "O82": "H84 0.97, Si53 1.70", "H83": "O85 1.02", "O85": "H87 0.98, H83 1.02, H86 1.20", "H86": "O85 1.20, Ge45 1.83"}, "hirshfeld_charges_e": {"Ge45": -0.07, "Si53": 0.29, "O82": -0.23, "H83": 0.13, "O85": -0.14, "H86": 0.05}, "gap_eV": {"r²SCAN+rVV10": 1.47, "HSE06-D3(BJ)": 1.85}, "dipole_e_Å": 0.34}, {"state": "the path's end", "is": "a minimum", "energy_eV": -0.81, "lengths_Å": {"Si53–O82": 1.66, "O85–H83": 0.97, "Ge45–H86": 1.54, "O82–H83": 1.84, "O85–H86": 3.13, "Si53–Ge45": 3.66}, "stiff_vibrations_per_cm": [1648, 2027, 2063, 2116, 3577, 3773, 3776, 3785], "bonded_neighbours_Å": {"Ge45": "H86 1.54, Si37 2.38, Si40 2.40, Ge52 2.43", "Si53": "O80 1.66, O82 1.66, Ge50 2.43, Ge46 2.46", "O82": "H84 0.97, Si53 1.66", "H83": "O85 0.97", "O85": "H87 0.96, H83 0.97", "H86": "Ge45 1.54"}, "hirshfeld_charges_e": {"Ge45": 0.05, "Si53": 0.32, "O82": -0.25, "H83": 0.1, "O85": -0.29, "H86": -0.08}, "gap_eV": {"r²SCAN+rVV10": 1.73, "HSE06-D3(BJ)": 2.13}, "dipole_e_Å": 0.12}, {"state": "the surface after the step", "is": "a minimum", "lengths_Å": {"Si53–O82": 1.65, "Ge45–H86": 1.54, "Si53–Ge45": 3.64}, "stiff_vibrations_per_cm": [2040, 2063, 2098, 3797, 3804], "bonded_neighbours_Å": {"Ge45": "H86 1.54, Si37 2.38, Si40 2.40, Ge52 2.44", "Si53": "O82 1.65, O80 1.66, Ge50 2.44, Ge46 2.46", "O82": "H84 0.96, Si53 1.65", "H86": "Ge45 1.54"}, "hirshfeld_charges_e": {"Ge45": 0.04, "Si53": 0.32, "O82": -0.29, "H86": -0.08}, "gap_eV": {"r²SCAN+rVV10": 1.74, "HSE06-D3(BJ)": 2.13}, "band_edges_from_the_vacuum_eV": {"r²SCAN+rVV10": {"highest_filled": -4.94, "lowest_empty": -3.2}, "HSE06-D3(BJ)": {"highest_filled": -5.17, "lowest_empty": -3.03}}, "dipole_e_Å": 0.09}, {"state": "the leaving gas", "is": "a molecule of H₂O", "lengths_Å": {"O85–H83": 0.96}, "stiff_vibrations_per_cm": [1636, 3787, 3889], "bonded_neighbours_Å": {"H83": "O85 0.96", "O85": "H87 0.96, H83 0.96"}, "hirshfeld_charges_e": {"H83": 0.15, "O85": -0.31}, "homo_lumo_gap_eV": {"r²SCAN+rVV10": 7.2, "HSE06-D3(BJ)": 7.96}}]}, "structures": {"about": "Positions in Å of the reacting groups and the atoms that hold them, with the vacuum along +z. The minima and saddles are r²SCAN+rVV10's. The slab is periodic in its plane, so two bonded atoms may be printed a cell apart.", "the path's start": "Si37 8.29 5.54 12.40; Si40 11.10 2.77 12.59; Ge45 9.63 4.22 13.91; Ge46 12.35 6.99 13.88; Ge50 8.82 7.78 15.15; Ge52 7.75 3.31 15.20; Si53 10.57 6.05 15.14; O80 11.15 5.61 16.66; O82 8.16 5.52 17.50; H83 8.73 4.88 17.96; H84 8.31 6.36 17.94; O85 10.13 3.84 18.51; H86 10.10 2.91 18.24; H87 10.65 4.29 17.82", "the saddle": "Si37 8.37 5.56 12.43; Si40 11.04 2.75 12.52; Ge45 9.76 4.28 13.91; Ge46 12.28 7.00 14.14; Ge50 8.59 8.03 15.18; Ge52 7.83 3.33 15.11; Si53 10.62 6.98 15.96; O80 11.12 8.05 17.14; O82 10.51 5.68 17.05; H83 11.16 4.33 16.83; H84 10.52 6.04 17.95; O85 11.37 3.49 16.29; H86 10.94 3.95 15.27; H87 12.34 3.34 16.24", "the path's end": "Si37 8.28 5.56 12.35; Si40 11.10 2.71 12.52; Ge45 9.59 4.13 13.73; Ge46 12.31 7.02 14.11; Ge50 8.66 7.96 15.19; Ge52 7.80 3.34 15.18; Si53 10.68 6.84 15.95; O80 11.18 7.80 17.20; O82 10.54 5.41 16.79; H83 10.86 3.62 16.49; H84 10.58 5.58 17.74; O85 11.00 2.67 16.37; H86 10.53 5.11 14.46; H87 11.90 2.52 16.68"}, "run_times": ["relaxations with the learned potential PET-MAD and D3(BJ) (81 atoms): 58 s on 8 vCPUs (AMD EPYC).", "search for the step's paths with the learned potential PET-MAD and D3(BJ) (87 atoms): 2,783 s on 16 vCPUs (AMD EPYC).", "starts for a second search with the learned potential PET-MAD and D3(BJ) (87 atoms): 278 s on 8 vCPUs (AMD EPYC).", "searches for saddles and their ends with a learned potential, and not DFT (87 atoms): 120 s on one shared H100.", "single points on a second search's paths with the learned potential PET-MAD and D3(BJ) (87 atoms): 107 s on 4 vCPUs (AMD EPYC).", "search for the lowest product with the learned potential PET-MAD and D3(BJ), 2 runs (84 to 87 atoms): 227 to 386 s each on 16 vCPUs (AMD EPYC, Intel Xeon).", "first guesses at the step's saddles with the learned potential PET-MAD and D3(BJ) (84 atoms): 319 s on 16 vCPUs (AMD EPYC).", "relaxations with a learned potential, and not DFT (84 atoms): 27 s on one shared H100.", "checks of the proposed structures with the learned potential PET-MAD and D3(BJ) (84 atoms): 21 s on 8 vCPUs (Intel Xeon).", "search for adsorbed complexes with the learned potential PET-MAD and D3(BJ), 2 runs (87 atoms): 522 to 537 s each on 16 vCPUs (Intel Xeon).", "single points of a molecule or a capped cluster in HSE06-D3(BJ), ωB97M-V, r²SCAN+rVV10, in a triple-zeta basis, in PySCF, 5 runs (26 to 32 atoms): 262 to 411 s each on 16 vCPUs (AMD EPYC, Intel Xeon).", "single points of a molecule or a capped cluster in HSE06-D3(BJ), ωB97M-V, r²SCAN+rVV10, in a triple-zeta basis, in PySCF, 2 runs (3 atoms): 12 s each on 8 vCPUs (AMD EPYC, Intel Xeon)."]}